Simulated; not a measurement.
{"formula": "BaMnPF", "space_group": "P4/nmm", "property": "altermagnetism and spin splitting", "method": {"name": "r²SCAN", "program": "dft", "known_error": "Its classing of a given order agreed with a second analysis for all 137 antiferromagnets in our tests, so it is as sure as the calculated order and structure."}, "notes": ["In the calculated order, spins are opposed in all of the Mn–Mn pairs at 2.95 Å and in none at 4.17 Å. The real crystal's pattern can be another.", "The remaining notes are on the crystal's structure and ground state.", "r²SCAN can choose the wrong magnetic order, or give one to a crystal that really has none."], "caution": "The crystal's structure or ground state is in some doubt; see the notes after the results.", "values": {"is_altermagnet": false, "largest_spin_moment_within_a_sphere_μB": 3.85}, "structure": {"origin_choice": 2, "cell": {"a": 4.166, "c": 9.522}, "sites": [["Ba", "2c", 0.25, 0.25, 0.3329], ["Mn", "2a", 0.75, 0.25, 0], ["P", "2c", 0.25, 0.25, 0.8593], ["F", "2b", 0.75, 0.25, 0.5]], "relaxed_in": "r²SCAN", "starting_structure": "a measured one from the Crystallography Open Database"}, "ground_state": {"method": "r²SCAN", "program": "dft", "energy_above_hull_meV_per_atom": 0, "magnetic_order": "antiferromagnetic"}, "notes_on_the_results": {"notes": ["It isn't an altermagnet, since an inversion takes one spin's atoms to the other's, which makes the two spins' bands the same at every k-point. None of the orders that were searched is one.", "The remaining notes are on the crystal's structure and ground state.", "Without a U, the gap in r²SCAN of a compound with moments on an open d shell can be several times too narrow."]}}